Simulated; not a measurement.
{"formula": "AgCuAl2S4", "space_group": "I-42m", "property": "surface energy and band edges", "of": {"face": "(1 0 3)", "termination": "half a plane of Ag, with S at 0.42 Å beneath it as cut"}, "method": {"name": "r²SCAN on a slab, with HSE06 for the band edges that are marked so", "program": "dft", "known_error": "In our tests on ten faces, ionisation energies were on average 0.4 eV off in HSE06 and 0.8 in r²SCAN, and up to 1.1 and 1.7 too low (MgO), and seven faces' affinities 0.3 and 0.4 eV off on average, and up to 0.9 and 1.2; the surface energy is untested."}, "notes": ["The band edges are the crystal's own, and leave out the face's states in the gap.", "The cut leaves half of one plane on each side, and a face that ends in a whole plane can have very different values.", "The cut breaks 3.9 Ag–S (2.51 Å), 3.9 Al–S (2.28 Å) and 3.9 Cu–S (2.31 Å) bonds per nm², for the two new faces together.", "The slab is bare and stoichiometric. A learned potential (PET-OMat) chose its cut and starting positions, from which r²SCAN relaxed it, with its middle held. A reconstruction may have been missed.", "The remaining notes are on the crystal's structure and ground state.", "r²SCAN puts Cu's and Ag's filled d levels too high, so such a compound's gap is typically 0.6 to 1.1 eV too narrow, and can close."], "caution": "Some of these results are doubtful; see the notes after them.", "values": {"surface_energy_J_per_m2": 0.57, "ionisation_energy_eV": 5.41, "electron_affinity_eV": 3.59, "ionisation_energy_hse06_eV": 6.03, "electron_affinity_hse06_eV": 3.45, "gap_at_face_eV": 1.62, "empty_surface_states_below_conduction_bottom_eV": 0.2, "tensile_surface_stress_averaged_over_directions_N_per_m": 0.6, "outer_atoms_move_out_from_slab_middle_A": {"Ag": -0.68}}, "structure": {"cell": {"a": 5.307, "c": 11.192}, "sites": [["Ag", "2a", 0, 0, 0], ["Cu", "2b", 0, 0, 0.5], ["Al", "4d", 0, 0.5, 0.25], ["S", "8i", 0.2329, 0.2329, 0.3651]], "relaxed_in": "r²SCAN", "starting_structure": "a calculated one from the Alexandria database", "slab": {"atoms": 96, "thickness_A": 18.3, "surface_cell": {"a": 5.31, "b": 19.46, "gamma": 90.0}}}, "ground_state": {"method": "r²SCAN", "program": "dft", "energy_above_hull_meV_per_atom": 39, "magnetic_order": "none"}, "notes_on_the_results": {"notes": ["Another cut of this face gives 0.54 J/m², as the mean of its two sides.", "Another cut of this face, which the learned potential puts about as low or lower, wasn't calculated to the end or failed a check."]}, "run_times": {"this_property": ["The learned potential PET-OMat, first guess at the structure, which DFT may not use (8 atoms): 7 s on 4 vCPUs (AMD EPYC).", "The learned potential PET-OMat, screening and relaxations of candidate slabs, 3 runs (at most 128 atoms): from 58 s (1 face) to 5.0 min (12 faces) on 16 vCPUs, summing to 7.3 min.", "r²SCAN single point, 11 runs: from 9 s (8 atoms, 80 k-points) to 2.1 min (8 atoms, 1,452 k-points) on 4 vCPUs (AMD EPYC), summing to 5.7 min.", "r²SCAN single point, 11 runs (cell with vacuum): from 18 s (64 atoms, 3 k-points) to 91 s (48 atoms, 66 k-points) on 16 vCPUs (AMD EPYC), summing to 7.2 min.", "r²SCAN relaxation in a fixed cell, 8 runs (cell with vacuum): from 16 s (24 atoms, 16 k-points, 5 steps) to 72 s (72 atoms, 8 k-points, 6 steps) on 16 vCPUs (AMD EPYC), summing to 5.9 min.", "r²SCAN single point with band energies, 4 runs (cell with vacuum): from 31 s (32 atoms, 16 k-points, bands at 24 k-points) to 2.5 min (96 atoms, 8 k-points, bands at 13 k-points) on 16 vCPUs (AMD EPYC), summing to 7.2 min.", "r²SCAN single point with band energies (8 atoms, 75 k-points, bands at 1 k-point): 7 s on 4 vCPUs (AMD EPYC).", "HSE06 single point with band energies (8 atoms, 75 k-points, bands at 2 k-points): 6 s on 16 vCPUs (AMD EPYC).", "HSE06 single point, 4 runs (cell with vacuum): from 26 s (24 atoms, 9 k-points) to 2.2 min (64 atoms, 4 k-points) on 16 vCPUs (AMD EPYC), summing to 6.0 min.", "Together these used 9.4 vCPU-hours.", "These runs were for 5 cuts of its faces together."]}}